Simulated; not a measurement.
{"formula": "CdAl4As4S", "space_group": "R3m", "property": "Seebeck coefficient against doping and temperature", "of": {"carriers": "electrons"}, "method": {"name": "Boltzmann equation at a constant relaxation time, on r²SCAN's bands with spin–orbit coupling", "program": "The DFT code and BoltzTraP2 26.3.1", "known_error": "In our only tests with gaps over 1 eV in r²SCAN, on three oxides and TiCoSb, whose gaps reach 2.2 eV, it fell short of all 14 measured coefficients, typically by a third. Our checks add no k-points between the lines that a note describes, so a value can occasionally be off by several times what they show, above all where many bands cross near an edge, as in a supercell."}, "notes": ["Each mass is that of one parabolic band with as many electrons and the same conductivity or Seebeck coefficient.", "The values without an axis are for grains of all orientations side by side.", "While one sign of carrier conducts, the coefficient depends on how the relaxation time changes with energy, and not on its length. The second set of values has scattering in proportion to the density of states, which in doped crystals missed measurements by more, nearly always falling short, and sometimes had the wrong sign.", "The highest power factor is sought among the dopings of 10¹⁷ to 10²¹ per cm³ that give the coefficient the carriers' own sign, and leave the Fermi level within 0.5 eV of the gap.", "Doping only moves the Fermi level in the static crystal's bands, which is crude at 10²¹ per cm³. Phonon drag and polarons are left out, and whether the crystal can be so doped or so heated isn't calculated.", "The remaining notes are on the crystal's structure and ground state.", "The gap in r²SCAN is typically 20 to 30% too narrow, by our tests."], "structure": {"cell": {"a": 4.029, "c": 49.662}, "sites": [["Cd", "3a", 0, 0, 0], ["Al", "3a", 0, 0, 0.1995], ["Al", "3a", 0, 0, 0.4012], ["Al", "3a", 0, 0, 0.5988], ["Al", "3a", 0, 0, 0.8002], ["As", "3a", 0, 0, 0.1498], ["As", "3a", 0, 0, 0.549], ["As", "3a", 0, 0, 0.7505], ["As", "3a", 0, 0, 0.948], ["S", "3a", 0, 0, 0.3555]], "relaxed_in": "r²SCAN", "starting_structure": "a calculated one, made by putting other elements into a structure from the Materials Project or the Crystallography Open Database and relaxing it with the learned potential PET-OMat"}, "values": {"net_doping_per_cm3": [1e+18, 1e+19, 1e+20, 1e+21], "seebeck_coefficient_microvolt_per_K": {"300 K": [-476, -281, -115, -24], "600 K": [-571, -374, -187, -51], "900 K": [-624, -426, -234, -81]}, "seebeck_coefficient_with_scattering_by_density_of_states_microvolt_per_K": {"300 K": [-424, -231, -72, -14], "600 K": [-516, -320, -140, -26], "900 K": [-572, -375, -187, -40]}, "seebeck_coefficient_by_axis_microvolt_per_K": {"a": {"300 K": [-479, -285, -120, -23], "600 K": [-577, -380, -193, -50], "900 K": [-629, -431, -238, -80]}, "c": {"300 K": [-466, -270, -99, -28], "600 K": [-549, -351, -164, -57], "900 K": [-602, -405, -214, -87]}}, "conductivity_over_relaxation_time_1e18_per_ohm_m_s": {"300 K": [0.077, 0.76, 7.2, 55], "600 K": [0.071, 0.71, 6.8, 55], "900 K": [0.066, 0.66, 6.4, 54]}, "conductivity_over_relaxation_time_by_axis_1e18_per_ohm_m_s": {"a": {"300 K": [0.087, 0.87, 8.5, 71], "600 K": [0.084, 0.83, 8.2, 69], "900 K": [0.08, 0.8, 7.9, 68]}, "c": {"300 K": [0.056, 0.56, 4.8, 25], "600 K": [0.045, 0.45, 4.0, 25], "900 K": [0.038, 0.38, 3.5, 25]}}, "undoped_seebeck_coefficient_microvolt_per_K": {"900 K": -540}, "undoped_seebeck_coefficient_with_scattering_by_density_of_states_microvolt_per_K": {"900 K": -480}, "undoped_seebeck_coefficient_by_axis_microvolt_per_K": {"a": {"900 K": -462}, "c": {"900 K": -971}}, "undoped_conductivity_over_relaxation_time_1e18_per_ohm_m_s": {"900 K": 6.4e-05}, "undoped_conductivity_over_relaxation_time_by_axis_1e18_per_ohm_m_s": {"a": {"900 K": 8.1e-05}, "c": {"900 K": 2.9e-05}}, "undoped_carriers_of_each_sign_per_cm3": {"900 K": 690000000000000.0}, "fermi_level_above_the_conduction_band_bottom_eV": {"300 K": [-0.08, -0.01, 0.08, 0.36], "600 K": [-0.21, -0.09, 0.05, 0.35], "900 K": [-0.37, -0.19, 0.01, 0.34]}, "conductivity_mass_in_electron_masses": {"300 K": [0.37, 0.37, 0.39, 0.51], "600 K": [0.4, 0.4, 0.41, 0.52], "900 K": [0.43, 0.43, 0.44, 0.52]}, "seebeck_mass_in_electron_masses": {"300 K": [0.87, 0.88, 0.92, 0.8], "600 K": [0.91, 0.91, 0.93, 0.86], "900 K": [0.92, 0.92, 0.92, 0.94]}, "highest_power_factor_over_relaxation_time_1e10_W_per_m_K2_s": {"300 K": 9.6, "600 K": 25, "900 K": 42}, "doping_at_that_power_factor_per_cm3": {"300 K": 8e+19, "600 K": 2e+20, "900 K": 3e+20}, "seebeck_coefficient_at_that_power_factor_microvolt_per_K": {"300 K": -126, "600 K": -146, "900 K": -152}, "gap_of_these_bands_eV": 1.87}, "ground_state": {"method": "r²SCAN", "program": "dft", "energy_above_hull_meV_per_atom": 0, "magnetic_order": "none"}, "notes_on_the_results": {"notes": ["The bands have a gap of 1.87 eV, against a gap of 1.96 eV without spin–orbit coupling.", "The sums count the calculated bands' states within 1.2 eV of the band edges, with BoltzTraP2's limit on the Fermi function's argument (fd._FD_XMAX) set to 60. For the second set, our script finds the mean squared velocity at each energy in bins of 0.005 meV, on up to eight randomly shifted k-meshes.", "BoltzTraP2 interpolated the bands from 1,316 k-points that symmetry leaves distinct, and misses further points near the edges by about 1 meV. The crystal's lattice planes lie up to 16.6 Å apart, so each k-point near a band edge was put on a line of 16 across the zone, at right angles to those planes. As a check, the sums were repeated with lines of half as many, and with a Fourier series that is smoother from one line to the next, each time with other random shifts. That changes the given tables of Seebeck coefficients and conductivities by 1% or less, with a coefficient's size taken as at least 86 μV/K and at most 500.", "The undoped values hang on the gap, and the coefficient above all on the assumption that electrons and holes have the same relaxation time. At 900 K they hold only for a perfect crystal, since a real one's defects can outnumber so few carriers. At 300 and 600 K so few carriers cross the gap that they aren't given."]}, "run_times": {"this_property": ["r²SCAN+SOC single point with band energies, 8 runs (10 atoms, 49 k-points): from 13 s (bands at 24 k-points) to 2.9 min (bands at 225 k-points) on 16 vCPUs, summing to 14 min.", "BoltzTraP2, band interpolation and Boltzmann transport, 3 runs (10 atoms, 28 bands): from 43 s (668 irreducible k-points) to 98 s (1,316 irreducible k-points) on 4 vCPUs (AMD EPYC), summing to 3.6 min.", "Together these used 4.0 vCPU-hours."]}}